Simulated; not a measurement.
{"formula": "SrGaGe", "space_group": "P6_3/mmc", "property": "surface energy and work function", "of": {"face": "(0 0 0 1)", "terminations": ["Ge, with Ga at 0.60 Å beneath it as cut", "Sr, with Ge at 2.13 Å beneath it as cut"]}, "method": {"name": "r²SCAN on a slab", "program": "dft", "known_error": "In our r²SCAN tests, work functions were 0.2 eV too low on average and up to 0.7 (37 faces of 16 crystals), and five elements' mean surface energies within 21% of measurement; compounds' are untested."}, "notes": ["The surface stress is rough: in our test on one face of a metal, it went from 0.8 to 1.9 N/m with the mesh and the thickness.", "The cut breaks 19.1 Sr–Ga (3.68 Å) and 19.1 Sr–Ge (3.26 Å) bonds per nm², for the two new faces together.", "The slab's two sides differ, so its energy and stress are their means, and any pair of numbers is in the order of the terminations.", "The slab is bare and stoichiometric. A learned potential (PET-OMat) chose its cut and starting positions, from which r²SCAN relaxed it, with its middle held. A reconstruction may have been missed, and no other thickness was tried."], "caution": "The crystal's structure or ground state is in some doubt; see the notes after the results.", "structure": {"cell": {"a": 4.256, "c": 19.039}, "sites": [["Sr", "2a", 0, 0, 0], ["Sr", "2b", 0, 0, 0.25], ["Ga", "4f", "1/3", "2/3", 0.1437], ["Ge", "4f", "1/3", "2/3", 0.6122]], "relaxed_in": "r²SCAN", "starting_structure": "a calculated one from the Materials Project", "slab": {"atoms": 12, "thickness_A": 19.0, "surface_cell": {"a": 4.26, "b": 4.26, "gamma": 120.0}}}, "values": {"mean_surface_energy_J_per_m2": 0.94, "work_function_eV": [4.83, 3.04], "mean_tensile_surface_stress_averaged_over_directions_N_per_m": 0.7, "outer_atoms_move_out_from_slab_middle_A": [{"Ge": -0.29}, {"Sr": -0.03}]}, "ground_state": {"method": "r²SCAN", "program": "dft", "energy_above_hull_meV_per_atom": 0, "magnetic_order": "none"}, "notes_on_the_results": {"notes": ["Another cut of this face gives 0.86 J/m², as the mean of its two sides.", "Another cut of this face gives 1.0 J/m².", "The remaining notes are on the crystal's structure and ground state.", "Learned potentials relaxed some other structures of this formula and put them higher, and DFT didn't calculate them, so one may still be lower."]}, "run_times": {"this_property": ["The learned potential PET-OMat, first guess at the structure, which DFT may not use (12 atoms): 9 s on 4 vCPUs (AMD EPYC).", "The learned potential PET-OMat, screening and relaxations of candidate slabs, 3 runs (at most 112 atoms): from 28 s (1 face) to 4.4 min (14 faces) on 16 vCPUs, summing to 5.7 min.", "r²SCAN relaxation in a fixed cell (48 atoms, 18 k-points, cell with vacuum, 5 steps): 5 s on one H100 GPU.", "r²SCAN single point (48 atoms, 39 k-points, cell with vacuum): 4 s on one H100 GPU.", "r²SCAN single point, 2 runs (12 atoms): 7 s (676 k-points) and 53 s (897 k-points) on 16 vCPUs (AMD EPYC).", "r²SCAN relaxation in a fixed cell, 5 runs (cell with vacuum): from 14 s (12 atoms, 81 k-points, 4 steps) to 85 s (36 atoms, 18 k-points, 7 steps) on 16 vCPUs (AMD EPYC), summing to 3.1 min.", "r²SCAN single point, 2 runs (12 atoms, 169 k-points, cell with vacuum): 34 s each on 4 vCPUs (AMD EPYC).", "r²SCAN single point, 5 runs: from 26 s (12 atoms, 702 k-points) to 67 s (24 atoms, 416 k-points) on 16 vCPUs (AMD EPYC), summing to 3.9 min.", "Together these used 3.8 vCPU-hours and 9 s of an H100.", "These runs were for 6 cuts of its faces together."]}}